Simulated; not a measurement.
{"formula": "Li2SrSiS4", "space_group": "I-42m", "property": "band gap", "method": {"name": "HSE06, without phonons or spin–orbit coupling, but for the values that name the coupling", "program": "dft", "known_error": "In our tests on 150 semiconductors to which it gave 1 to 4 eV, HSE06 missed the measured gap by 0.3 eV on average, and was up to about 1 eV too narrow in ionic ones."}, "notes": ["Coordinates of k are in the reciprocal axes of the conventional cell."], "values": {"band_gap_eV": 3.78, "gap_type": "direct", "valence_top_at": "zone-boundary point k = (0, 0, 1)", "conduction_bottom_at": "zone-boundary point k = (0, 0, 1)", "least_direct_gap_eV": 3.78, "band_gap_with_spin_orbit_eV": 3.78}, "measured": ["Measured: band gap 3.94 eV (tetragonal).", "Measured: band gap 3.94 eV (powder, 295 K, diffuse reflectance)."], "structure": {"cell": {"a": 6.495, "c": 7.767}, "sites": [["Li", "4d", 0, 0.5, 0.25], ["Sr", "2a", 0, 0, 0], ["Si", "2b", 0, 0, 0.5], ["S", "8i", 0.1903, 0.1903, 0.3434]], "relaxed_in": "r²SCAN", "starting_structure": "a calculated one, made by putting other elements into a structure from the Materials Project or the Crystallography Open Database and relaxing it with the learned potential PET-OMat"}, "ground_state": {"method": "r²SCAN", "program": "dft", "energy_above_hull_meV_per_atom": 0, "band_gap_eV": 3.19, "magnetic_order": "none"}, "notes_on_the_results": {"notes": ["Spin–orbit coupling doesn't change the gap in r²SCAN on this structure, and so is taken not to change HSE06's."]}, "run_times": {"this_property": ["HSE06 single point with band energies (8 atoms, 3×3×3 k-mesh, bands at 4 k-points): 5 s on 16 vCPUs (AMD EPYC).", "r²SCAN+SOC single point with band energies (8 atoms, 75 k-points, with a search for the band edges over many further k-points): 11 s on 16 vCPUs (AMD EPYC).", "Together these used 4.3 vCPU-minutes.", "Of these, the runs added for a study of the band edges with spin–orbit coupling (methods run: r²SCAN+SOC) used 2.9 vCPU-minutes.", "A calculation may also rest on runs that weren't added for it."]}}